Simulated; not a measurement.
{"formula": "C4H2O4N2", "space_group": "P2_1/c", "property": "spin–orbit splittings at the band edges", "method": {"name": "r²SCAN with spin–orbit coupling", "program": "dft", "known_error": "In our tests on 11 semiconductors with no atom heavier than tellurium, r²SCAN's split-off energies were typically 5% under the measured ones (in Carrier and Wei, arXiv:cond-mat/0403409), while its gaps are usually too narrow, and its spin splittings have had only one test against measurement (Sakano et al., arXiv:1205.3005)."}, "notes": ["The bands, and so the gap, were made self-consistent with spin–orbit coupling, with no atom moved.", "The crystal has an inversion, which with time reversal keeps every level twofold, so no band's spins are split.", "Coordinates of k are in the reciprocal axes of the conventional cell.", "The remaining notes are on the crystal's structure and ground state.", "In a crystal of molecules, the gap in r²SCAN+rVV10 was typically 35 to 45% narrower than by G₀W₀ in our tests."], "values": {"r²SCAN_gap_without_the_coupling_eV": 2.5, "r²SCAN_gap_with_the_coupling_eV": 2.5, "valence_top_at": "near k = (0.5, 0.42, 0)", "conduction_bottom_at": "zone-boundary point k = (0.5, 0, 0)", "valence_spin_splitting_meV": 0, "valence_spin_splitting_coefficient_α_eV_Å": 0, "conduction_spin_splitting_meV": 0, "conduction_spin_splitting_coefficient_α_eV_Å": 0}, "structure": {"cell": {"a": 4.961, "b": 8.565, "c": 6.37, "beta": 123.19}, "sites": [["C", "4e", 0.1087, 0.1362, 0.437], ["C", "4e", 0.34, 0.0263, 0.6507], ["H", "4e", 0.3705, 0.6772, 0.3325], ["O", "4e", 0.2179, 0.2485, 0.3916], ["O", "4e", 0.3747, 0.555, 0.7268], ["N", "4e", 0.2113, 0.6021, 0.1926]], "relaxed_in": "r²SCAN+rVV10", "starting_structure": "a measured one from the Crystallography Open Database"}, "ground_state": {"method": "r²SCAN+rVV10", "program": "dft", "energy_above_hull_meV_per_atom": 145, "magnetic_order": "none"}, "notes_on_the_results": {"notes": ["Without the coupling, neither edge is a threefold level that lies clear of the other bands, so no split-off energy is given.", "The remaining notes are on the crystal's structure and ground state.", "Its volume ends 7% smaller than in the measured structure from which it began. The calculation leaves out thermal and zero-point expansion."]}, "run_times": {"this_property": ["r²SCAN single point (24 atoms, 48 k-points): 9 s on 4 vCPUs (Intel Xeon).", "r²SCAN single point (24 atoms, 168 k-points): 8 s on 16 vCPUs (AMD EPYC).", "r²SCAN single point with band energies (24 atoms, 48 k-points, bands at 102 k-points): 10 s on 16 vCPUs (AMD EPYC).", "r²SCAN single point with band energies, 2 runs (24 atoms, 48 k-points): 10 s (bands at 11 k-points) and 12 s (bands at 9 k-points) on 4 vCPUs (AMD EPYC).", "r²SCAN+SOC single point with band energies (24 atoms, 48 k-points, with a search for the band edges over many further k-points): 14 s on 16 vCPUs (AMD EPYC).", "Together these used 11 vCPU-minutes."]}}